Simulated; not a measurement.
{"formula": "Ca2Ni5Zn5", "space_group": "Pmmm", "property": "Bader charges", "method": {"name": "r²SCAN, with Bader's analysis of the density", "program": "our DFT code", "known_error": "In our tests on over 100 crystals, our DFT code's and VASP's mean charges of an element differed by 0.01 e in the median, and by about 0.3 e at most, in perchlorates, where our DFT code's match a calculation with all the electrons."}, "notes": ["Sites are numbered by element in the order of the structure's list, and are given only where an element's atoms differ by 0.05 e or more.", "A Bader charge is not an oxidation state: in a salt it's usually smaller, and in an alloy it also counts how the atoms share the space.", "Our own script averages the atoms' charges, and gives any maximum of the density on a bond between two like atoms of a non-metal or metalloid to those atoms.", "Electrons between the atoms, as in an electride, count as an atom's unless the density has a maximum there."], "structure": {"cell": {"a": 3.914, "b": 5.136, "c": 8.893}, "sites": [["Ca", "1a", 0, 0, 0], ["Ca", "1g", 0, 0.5, 0.5], ["Ni", "1d", 0.5, 0, 0.5], ["Ni", "4v", 0.5, 0.2478, 0.2525], ["Zn", "1f", 0.5, 0.5, 0], ["Zn", "2q", 0, 0, 0.3329], ["Zn", "2r", 0, 0.5, 0.1792]], "relaxed_in": "r²SCAN", "starting_structure": "a calculated one from the Alexandria database"}, "values": {"mean_charges_e": {"Ca": 1.37, "Ni": -0.44, "Zn": -0.11}, "charges_of_unlike_sites_e": {"Zn1": -0.16, "Zn2": -0.05, "Zn3": -0.13}, "mean_basin_volumes_Å3": {"Ca": 13.2, "Ni": 15.8, "Zn": 14.7}}, "ground_state": {"method": "r²SCAN", "program": "our DFT code", "energy_above_hull_meV_per_atom": 18, "magnetic_order": "none"}, "run_times": {"this_property": ["Our DFT code, r²SCAN single point with Bader charges (12 atoms, 504 k-points): 1.9 min on 4 vCPUs (AMD EPYC)."]}}